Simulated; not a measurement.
{"formula": "Na6MoN4", "space_group": "P6_3mc", "property": "relaxed structure and formation energy", "method": {"name": "r²SCAN", "program": "dft", "known_error": "On compounds other than oxides and halides in our tests, it missed measured formation enthalpies by 0.06 eV per atom and volumes by 1.6% on average. Its competing phases and elements may have used any of our builds. Put on one zero, their energies agreed within 0.13 meV per atom in nine of ten, but about one magnetic run in fifty ended in another state."}, "notes": ["A learned potential took the relaxation's first steps, and DFT finished it. No distortion of lower symmetry was looked for, except any that an order of spins or orbitals brings, so the crystal may be unstable against one.", "The hull is built from a list of measured and predicted phases of these elements, in the same method. Most of those were relaxed by a learned potential and then loosely by DFT, which in a few left the potential's cell as it was.", "In our tests the cohesive energies of 22 transition metals missed by 0.4 eV per atom on average, and a compound carries its elements' errors in proportion.", "A label such as Na1 counts that element's sites, in the structure's order.", "The formation energy is relative to bcc Na, bcc Mo and N₂ molecules.", "The gap in r²SCAN is typically 20 to 30% too narrow, by our tests."], "values": {"formation_energy_eV_per_atom": -0.405, "energy_above_hull_meV_per_atom": 0, "cohesive_energy_eV_per_atom": 3.25, "band_gap_eV": 2.11, "gap_is_direct": false, "least_direct_gap_eV": 2.16, "density_g_per_cm3": 3.01, "volume_Å3_per_atom": 14.55, "magnetic_order": "none", "dimensions_of_bonding": 3, "is_polar": true, "nearest_neighbours_Å": {"Mo–N": 1.87, "Na–N": 2.45}, "neighbours": {"Na1": "4 N (1 at 2.48, 2 at 2.51 and 1 at 2.60 Å) [NaN₄, with angles of 74, 102, 109 and 139°]", "Na2": "6 N (5 at 2.45 to 2.72 and 1 at 3.07 Å), 2 Mo at 2.85 and 3.00 Å and 6 Na (2 at 2.93, 2 at 2.96 and 2 at 2.97 Å)", "Mo": "4 N (1 at 1.87 and 3 at 1.89 Å) [MoN₄ tetrahedron]", "N1": "1 Mo at 1.87 Å and 9 Na (3 at 2.45, 3 at 2.60 and 3 at 3.07 Å)", "N2": "1 Mo at 1.89 Å and 7 Na at 2.48 to 2.72 Å"}, "lowest_mixture_of_other_formulas": [{"formula": "Na3MoN3", "space_group": "Cc", "share_of_atoms": 0.636, "formation_energy_eV_per_atom": -0.545, "structure_is_from": "the Materials Project"}, {"formula": "Na", "share_of_atoms": 0.227}, {"formula": "NaN2", "space_group": "P4/mmm", "share_of_atoms": 0.136, "formation_energy_eV_per_atom": -0.142, "structure_is_from": "OQMD"}], "energy_above_that_mixture_meV_per_atom": -39}, "structure": {"cell": {"a": 7.799, "c": 6.075}, "sites": [["Na", "6c", 0.1415, 0.8585, 0], ["Na", "6c", 0.4602, 0.5398, 0.3111], ["Mo", "2b", "1/3", "2/3", 0.7163], ["N", "2b", "1/3", "2/3", 0.0233], ["N", "6c", 0.2011, 0.7989, 0.6146]], "relaxed_in": "r²SCAN", "before_relaxation": {"source": "a guess, made by putting other elements into another crystal's structure, and relaxing or resizing it with learned potentials", "space_group": "P6_3mc", "cell": {"a": 7.834, "c": 6.081}, "sites": [["Na", "6c", 0.1412, 0.8588, 0], ["Na", "6c", 0.4597, 0.5403, 0.3137], ["Mo", "2b", "1/3", "2/3", 0.7202], ["N", "2b", "1/3", "2/3", 0.0254], ["N", "6c", 0.2026, 0.7974, 0.6173]]}}, "notes_on_the_results": {"notes": ["Through its 4 N, Na1 shares faces with 2 Na, edges with 2 Na and 1 Mo, and corners with 16 Na (Na–N–Na 82 to 152°) and 2 Mo. Through its 6 N, Na2 shares faces with 4 Na and 1 Mo, edges with 6 Na and 1 Mo, and corners with 16 Na (Na–N–Na 116 to 152°) and 1 Mo. Through its 4 N, Mo shares faces with 3 Na, edges with 6 Na, and corners with 9 Na.", "Learned potentials relaxed some other structures of this formula and put them higher, and DFT didn't calculate them, so one may still be lower. The nearest is in space group P4_2/nmc, and is estimated to lie about 30 meV per atom higher.", "The relaxed crystal is itself among the listed phases, one built by analogy with a form of Na₆WP₄.", "No moments survive from a start with parallel spins.", "The band gap is indirect, from Γ to K. The least direct gap lies at M."]}, "run_times": {"relaxation_and_ground_state": ["The learned potential PET-MAD, first guess at the structure, which DFT may not use (22 atoms): 13 s on 4 vCPUs (AMD EPYC).", "r²SCAN single point, 2 runs (22 atoms): 13 s (36 k-points, spin-polarised) and 37 s (150 k-points) on 4 vCPUs.", "r²SCAN relaxation (22 atoms, 36 k-points, 5 steps): 30 s on 4 vCPUs (Intel Xeon).", "r²SCAN single point with band energies, 2 runs (22 atoms, 36 k-points): 9 s (bands at 47 k-points) and 16 s (bands at 38 k-points) on 16 vCPUs (Intel Xeon).", "r²SCAN single point with band energies (22 atoms, 36 k-points, bands at 21 k-points): 31 s on 4 vCPUs (Intel Xeon).", "Together these used 15 vCPU-minutes."]}}